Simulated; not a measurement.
{"material": "amorphous Si₈₃H₁₀N₇ at 2.344 g/cm³", "family": "covalent amorphous films", "design": {"base": "Si", "second": "H", "second_percent": 10, "third": "N", "third_percent": 7, "fourth": null, "fourth_percent": 0, "packing": 100}, "nominal_atomic_percent": {"H": 10.0, "N": 7.0, "Si": 83.0}, "method": "One cell of this glass, which learned potentials quenched from the melt and DFT then relaxed. One cell's values scatter about the glass's. Springs hindered gas molecules from forming while it was hot, and where there is Si they also hinder any O from bonding to C or H. The density is an input. So fast a quench leaves far more dangling bonds than a real film has, and the composition may really crystallise or unmix. VASP then calculated the cells in r²SCAN+rVV10 at one k-point, without spin. A cell counts as relaxed if no force is over 0.15 eV/Å. A learned potential proposes how the ions follow a strain or a field, and directions in which it slides are pinned. That can leave one cell's modulus a fifth too high. The moduli are Voigt's averages, an upper bound. Neighbours are counted within 0.4 Å of the sum of their covalent radii but not across four-membered rings, and their means are over the atoms other than hydrogen. The mean bond length averages each kind of bond's median, and leaves out bonds to hydrogen. The formation energy is from the elements' crystals and molecules, whose runs had their own cutoff and k-meshes, with no correction. The electrons' responses are plain r²SCAN's. The spectrum is of independent electrons on a finer mesh, with the empty bands raised by HSE06's shift. The index is at 633 nm, from ε∞ in a finite field, with that spectrum's dispersion. A defect's absorption can pull a cell's index below √ε∞.", "check_against_measurements": {"summary": "Against measurements on deposited films, at their measured densities, this method's mean error, and its root-mean-square error in a change, were: Young's modulus 15% high and 31% (9 cases, and 4 with no value); index 31% high and 76% (10 cases, and 7 with no value); dielectric constant κ 4% low and 23% (13 cases, and 1 with no value). Over amorphous materials of all sorts, they were 1% high and 2% for 50 bond lengths, and 1% high and 13% for 53 coordination numbers. The index did no better than predicting no change. No formation energy or thermal conductivity was compared.", "properties": {"Young's modulus": {"bar": "missed, with an error in a change of 31%, against a bar of 22% and 143% for predicting no change", "least_change_taken_as_resolved": "37%"}, "dielectric constant κ": {"bar": "missed, with an error in a change of 23%, against a bar of 15% and 40% for predicting no change", "least_change_taken_as_resolved": "27%"}, "mean bond length": {"bar": "missed, with an error in a change of 2.7% among films, against a bar of 2% and 22% for predicting no change", "least_change_taken_as_resolved": "4%"}, "mean coordination number": {"bar": "missed, with an error in a change of 13% (15% among films), against a bar of 10% and 69% for predicting no change", "least_change_taken_as_resolved": "17%"}}, "failed": {"refractive index": "an error in a change of 76%, against a bar of 3.5% and 18% for predicting no change"}}, "atoms_in_the_cell": {"H": 10, "N": 8, "Si": 88}, "density_g_per_cm3": 2.344, "youngs_modulus_gpa": 117.855, "mean_coordination": 3.906, "mean_bond_length_angstrom": 2.27, "formation_energy_ev_per_atom": 0.113, "pressure_gpa": 2.173, "static_dielectric_constant": 13.558, "refractive_index": 4.086, "bulk_modulus_gpa": 84.161, "shear_modulus_gpa": 46.524, "electronic_dielectric_constant": 12.379, "hse06_gap_between_levels_at_gamma_ev": 0.97, "failures": [], "structure_from_the_learned_potential": {"cubic_cell_side_angstrom": 12.248, "positions_angstrom": {"H": [[4.152, 1.228, 4.751], [4.803, 0.995, 2.196], [5.431, 0.343, 8.14], [6.628, 0.133, 5.867], [7.256, 2.556, 2.48], [7.64, 1.022, 4.089], [5.564, 3.933, 6.304], [7.896, 10.932, 3.881], [7.252, 1.571, 6.803], [4.802, 11.54, 3.817]], "N": [[5.405, 2.871, 0.618], [1.116, 4.414, 8.143], [3.261, 0.589, 0.084], [3.791, 2.357, 10.544], [4.815, 10.78, 1.341], [5.625, 0.38, 11.541], [10.044, 11.391, 10.728], [1.606, 6.015, 3.339]], "Si": [[0.854, 4.589, 2.61], [10.605, 10.376, 5.226], [1.853, 9.206, 3.966], [8.09, 4.748, 0.797], [9.792, 3.597, 10.398], [9.571, 11.117, 9.048], [8.258, 8.155, 7.351], [10.201, 3.942, 0.4], [1.535, 7.514, 2.425], [12.019, 3.556, 7.452], [2.39, 3.747, 5.542], [0.011, 0.919, 0.281], [7.177, 0.444, 10.757], [11.751, 11.885, 6.655], [4.507, 8.205, 7.363], [2.108, 8.523, 10.981], [5.519, 6.876, 4.435], [10.271, 8.935, 8.32], [4.199, 3.016, 8.978], [2.001, 0.733, 1.43], [7.216, 8.958, 9.344], [11.754, 11.283, 11.002], [0.307, 9.041, 7.873], [10.502, 7.814, 10.305], [11.902, 7.64, 1.114], [4.648, 1.742, 11.872], [1.46, 5.882, 5.086], [7.015, 6.596, 12.244], [10.22, 0.786, 7.9], [5.343, 4.715, 3.445], [5.4, 11.929, 2.521], [7.267, 11.215, 8.866], [0.512, 11.192, 8.711], [9.603, 0.141, 1.835], [9.395, 4.441, 4.162], [1.17, 11.352, 3.128], [7.594, 7.91, 3.953], [12.038, 5.351, 0.672], [6.761, 11.055, 6.528], [10.203, 8.64, 2.222], [3.537, 5.544, 12.069], [6.116, 4.26, 9.33], [0.625, 5.465, 9.433], [7.658, 12.179, 3.073], [7.165, 2.607, 0.703], [3.719, 10.038, 10.383], [2.788, 4.425, 7.7], [10.576, 5.637, 9.515], [11.05, 10.804, 2.941], [5.306, 6.11, 10.669], [8.402, 2.173, 7.521], [2.515, 2.892, 2.301], [1.229, 0.255, 5.206], [11.331, 2.279, 9.262], [0.119, 8.843, 5.586], [8.319, 9.627, 5.527], [4.199, 8.85, 4.11], [8.403, 8.096, 11.143], [6.87, 8.252, 1.732], [5.051, 8.257, 9.601], [4.353, 4.06, 1.383], [12.158, 8.987, 11.513], [4.459, 11.438, 12.066], [6.53, 4.763, 7.097], [1.41, 4.655, 11.415], [4.627, 10.172, 6.022], [0.696, 2.414, 10.931], [4.734, 9.095, 1.82], [7.504, 4.081, 2.915], [2.762, 11.723, 9.068], [11.427, 3.293, 3.678], [3.13, 7.679, 0.708], [8.539, 9.469, 0.722], [2.807, 6.697, 7.02], [10.791, 2.094, 1.735], [7.755, 2.625, 9.785], [11.462, 6.684, 5.495], [2.531, 1.128, 10.661], [4.101, 0.948, 7.814], [3.973, 2.903, 4.148], [8.691, 4.207, 6.413], [8.893, 11.61, 12.007], [3.507, 0.071, 5.783], [6.313, 6.968, 6.613], [1.622, 7.459, 8.908], [10.495, 5.376, 7.218], [0.464, 2.461, 5.462], [9.696, 6.819, 3.87]]}}, "structure_relaxed_by_dft": {"cubic_cell_side_angstrom": 12.248, "positions_angstrom": {"H": [[4.005, 0.56, 4.661], [4.747, 0.937, 2.306], [5.432, 0.343, 8.127], [6.601, 0.153, 5.835], [7.235, 2.618, 2.548], [7.692, 1.003, 4.084], [5.581, 3.833, 6.3], [7.902, 10.908, 3.736], [7.284, 1.577, 6.816], [5.036, 11.302, 3.794]], "N": [[5.403, 2.873, 0.657], [1.122, 4.422, 8.128], [3.273, 0.612, 0.087], [3.796, 2.39, 10.55], [4.834, 10.78, 1.318], [5.624, 0.401, 11.525], [10.033, 11.408, 10.726], [1.598, 6.031, 3.343]], "Si": [[0.884, 4.573, 2.605], [10.539, 10.384, 5.207], [1.818, 9.226, 3.965], [8.103, 4.744, 0.802], [9.81, 3.611, 10.395], [9.567, 11.107, 9.04], [8.22, 8.152, 7.363], [10.216, 3.948, 0.4], [1.528, 7.526, 2.425], [12.023, 3.584, 7.405], [2.466, 3.735, 5.484], [0.053, 0.952, 0.291], [7.165, 0.455, 10.726], [11.682, 11.858, 6.656], [4.495, 8.193, 7.4], [2.118, 8.538, 10.964], [5.464, 6.937, 4.459], [10.251, 8.939, 8.306], [4.194, 3.045, 8.979], [2.038, 0.798, 1.476], [7.188, 8.977, 9.346], [11.741, 11.295, 11.012], [0.301, 9.045, 7.882], [10.51, 7.827, 10.289], [11.906, 7.657, 1.095], [4.663, 1.777, 11.875], [1.448, 5.852, 5.093], [7.041, 6.596, 12.237], [10.224, 0.79, 7.928], [5.296, 4.821, 3.431], [5.449, 11.902, 2.515], [7.255, 11.222, 8.847], [0.507, 11.202, 8.722], [9.644, 0.154, 1.81], [9.391, 4.427, 4.139], [1.152, 11.367, 3.118], [7.548, 7.917, 3.949], [12.051, 5.355, 0.679], [6.75, 11.077, 6.495], [10.18, 8.616, 2.214], [3.533, 5.534, 12.062], [6.129, 4.282, 9.322], [0.644, 5.482, 9.426], [7.692, 12.207, 3.015], [7.157, 2.59, 0.805], [3.71, 10.075, 10.39], [2.788, 4.395, 7.659], [10.594, 5.652, 9.514], [11.043, 10.794, 2.931], [5.305, 6.119, 10.677], [8.427, 2.202, 7.53], [2.595, 2.917, 2.439], [1.148, 0.224, 5.234], [11.342, 2.316, 9.231], [0.087, 8.881, 5.588], [8.268, 9.609, 5.515], [4.16, 8.889, 4.119], [8.419, 8.121, 11.132], [6.865, 8.243, 1.721], [5.033, 8.277, 9.634], [4.349, 4.09, 1.394], [12.168, 8.995, 11.494], [4.457, 11.462, 12.058], [6.513, 4.731, 7.07], [1.415, 4.669, 11.407], [4.621, 10.132, 6.075], [0.692, 2.435, 10.907], [4.723, 9.091, 1.809], [7.464, 4.189, 2.912], [2.758, 11.758, 9.071], [11.454, 3.312, 3.683], [3.115, 7.678, 0.693], [8.503, 9.501, 0.712], [2.823, 6.666, 7.001], [10.815, 2.116, 1.749], [7.762, 2.655, 9.788], [11.462, 6.717, 5.514], [2.541, 1.156, 10.679], [4.112, 0.966, 7.798], [4.186, 2.897, 4.251], [8.703, 4.239, 6.405], [8.873, 11.634, 12.002], [3.383, 12.184, 5.872], [6.275, 6.932, 6.631], [1.649, 7.473, 8.887], [10.497, 5.409, 7.218], [0.523, 2.471, 5.447], [9.667, 6.831, 3.906]]}}, "run_times": ["melt and quenches on learned NEPs in LAMMPS, and an anneal on PET-MAD-S 1.6, 6 runs (106 to 107 atoms): 2,936 to 5,071 s each on 4 vCPUs (AMD EPYC, Intel Xeon).", "r²SCAN+rVV10 relaxation in VASP, 6 runs (106 to 107 atoms): 636 to 1,157 s each on 16 vCPUs (AMD EPYC).", "r²SCAN response to a field in VASP, 2 runs (106 to 107 atoms): 1,621 to 2,206 s each on 16 vCPUs (AMD EPYC).", "r²SCAN+rVV10 force constants in VASP, 2 runs (106 to 107 atoms): 737 to 978 s each on 16 vCPUs (AMD EPYC, Intel Xeon).", "r²SCAN+rVV10 elastic constants in VASP, 6 runs (106 to 107 atoms): 817 to 1,553 s each on 16 vCPUs (AMD EPYC, Intel Xeon).", "HSE06 levels in VASP, 4 runs (106 to 107 atoms): 113 to 170 s each on 16 vCPUs (Intel Xeon).", "r²SCAN optical spectrum in VASP, 4 runs (106 to 107 atoms): 535 to 743 s each on 16 vCPUs (Intel Xeon).", "r²SCAN response to a field in VASP, with no result, 2 runs: 104 to 137 s each on 16 vCPUs (AMD EPYC, Intel Xeon)."]}